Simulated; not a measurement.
{"formula": "Ge2O3", "space_group": "R-3", "property": "Seebeck coefficient against doping and temperature", "of": {"carriers": "electrons"}, "method": {"name": "Boltzmann equation at a constant relaxation time, on r²SCAN's bands with spin–orbit coupling and without rVV10", "program": "The DFT code and BoltzTraP2 26.3.1", "known_error": "In our only tests with gaps over 1 eV in r²SCAN, on three oxides and TiCoSb, whose gaps reach 2.2 eV, it fell short of all 14 measured coefficients, typically by a third."}, "notes": ["BoltzTraP2 interpolated the bands from 286 k-points that symmetry leaves distinct, and misses further points near the edges by about 1 meV.", "Each mass is that of one parabolic band with as many electrons and the same conductivity or Seebeck coefficient.", "The values without an axis are for grains of all orientations side by side.", "While one sign of carrier conducts, the coefficient depends on how the relaxation time changes with energy, and not on its length. The second set of values has scattering in proportion to the density of states, which in doped crystals missed measurements by more, nearly always falling short, and sometimes had the wrong sign.", "Doping only moves the Fermi level in the static crystal's bands, which is crude at 10²¹ per cm³. Phonon drag and polarons are left out, and whether the crystal can be so doped or so heated isn't calculated.", "The remaining notes are on the crystal's structure and ground state.", "The gap in r²SCAN+rVV10 is typically 20 to 30% too narrow, by our tests."], "caution": "Some of these results are doubtful; see the notes after them.", "values": {"net_doping_per_cm3": [1e+18, 1e+19, 1e+20, 1e+21], "seebeck_coefficient_microvolt_per_K": {"300 K": [-684, -485, -288, -101], "600 K": [-745, -547, -348, -152], "900 K": [-776, -577, -379, -180]}, "seebeck_coefficient_with_scattering_by_density_of_states_microvolt_per_K": {"300 K": [-658, -460, -266, -98], "600 K": [-739, -540, -343, -154], "900 K": [-775, -577, -379, -182]}, "seebeck_coefficient_by_axis_microvolt_per_K": {"a": {"300 K": [-681, -483, -286, -98], "600 K": [-742, -543, -345, -148], "900 K": [-772, -574, -375, -176]}, "c": {"300 K": [-691, -493, -296, -110], "600 K": [-755, -556, -358, -160], "900 K": [-786, -587, -389, -189]}}, "conductivity_over_relaxation_time_1e18_per_ohm_m_s": {"300 K": [0.022, 0.22, 2.2, 21], "600 K": [0.021, 0.21, 2.1, 20], "900 K": [0.02, 0.2, 2.0, 19]}, "conductivity_over_relaxation_time_by_axis_1e18_per_ohm_m_s": {"a": {"300 K": [0.025, 0.25, 2.5, 24], "600 K": [0.023, 0.23, 2.3, 22], "900 K": [0.022, 0.22, 2.2, 21]}, "c": {"300 K": [0.016, 0.16, 1.6, 16], "600 K": [0.016, 0.16, 1.6, 16], "900 K": [0.016, 0.16, 1.6, 16]}}, "fermi_level_above_the_conduction_band_bottom_eV": {"300 K": [-0.15, -0.08, -0.02, 0.07], "600 K": [-0.34, -0.22, -0.1, 0.05], "900 K": [-0.54, -0.36, -0.18, 0.02]}, "conductivity_mass_in_electron_masses": {"300 K": [1.3, 1.3, 1.3, 1.3], "600 K": [1.3, 1.3, 1.4, 1.4], "900 K": [1.4, 1.4, 1.4, 1.5]}, "seebeck_mass_in_electron_masses": {"300 K": [4.4, 4.4, 4.3, 3.7], "600 K": [3.5, 3.5, 3.5, 3.1], "900 K": [3.0, 3.0, 2.9, 2.7]}, "highest_power_factor_over_relaxation_time_1e10_W_per_m_K2_s": {"300 K": 26, "600 K": 47, "900 K": 62}, "doping_at_that_power_factor_per_cm3": {"300 K": 4e+20, "600 K": 8e+20, "900 K": 1e+21}, "seebeck_coefficient_at_that_power_factor_microvolt_per_K": {"300 K": -166, "600 K": -174, "900 K": -180}, "gap_of_these_bands_eV": 3.26}, "structure": {"cell": {"a": 4.837, "c": 19.571}, "sites": [["Ge", "6c", 0, 0, 0.1042], ["Ge", "6c", 0, 0, 0.3331], ["O", "18f", 0.0007, 0.3507, 0.053]], "relaxed_in": "r²SCAN+rVV10", "starting_structure": "a calculated one from the Open Quantum Materials Database"}, "ground_state": {"method": "r²SCAN+rVV10", "program": "dft", "energy_above_hull_meV_per_atom": 105, "magnetic_order": "none"}, "notes_on_the_results": {"notes": ["The bands have a gap of 3.26 eV, against a gap of 3.27 eV without spin–orbit coupling.", "Within 0.3 eV of their bottom, the conduction bands have minima at a point near k = (0.36, 0.22, 0.52) (6 valleys). Here k is in the reciprocal axes of the conventional cell. Valleys with a barrier of under 15 meV between them count as one.", "The highest power factor is sought among the dopings of 10¹⁷ to 10²¹ per cm³ that give the coefficient the carriers' own sign, and leave the Fermi level within 0.5 eV of the gap. At 900 K it is still rising at one of those limits."]}, "run_times": {"this_property": ["r²SCAN single point, 2 runs (10 atoms): 4 s (81 k-points) and 7 s (320 k-points) on 4 vCPUs (AMD EPYC).", "r²SCAN single point with band energies, 3 runs (10 atoms, 81 k-points): from 6 s (bands at 33 k-points) to 8 s (bands at 99 k-points) on 4 vCPUs (AMD EPYC), summing to 20 s.", "r²SCAN+SOC single point with band energies, 3 runs (10 atoms, 81 k-points): from 16 s (bands at 56 k-points) to 25 s (bands at 55 k-points) on 16 vCPUs (Intel Xeon), summing to 65 s.", "BoltzTraP2, band interpolation and Boltzmann transport (10 atoms, 5 bands, 286 irreducible k-points): 5 s on 4 vCPUs (AMD EPYC).", "BoltzTraP2, band interpolation and search for valleys (10 atoms, 5 bands, 286 irreducible k-points): 3 s on 4 vCPUs (AMD EPYC).", "Together these used 20 vCPU-minutes."]}}